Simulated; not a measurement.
{"formula": "CaSiO3", "space_group": "P-1", "property": "point defect", "of": {"defect": "Li on Ca's site", "site": ["Ca", "2i", 0.0289, 0.2509, 0.0054]}, "method": {"name": "r²SCAN supercell at one k-point, searched from several starting structures in PBEsol, corrected for its size, and set against HSE06's band edges", "program": "VASP 6.6.1, with our DFT code for the band edges and the permittivity, and pydefect 0.10.1 for the correction", "known_error": "Twenty-four acceptors' levels were 0.26 eV from measured ones on average, and mostly too deep, and localised holes were up to 0.8 eV too deep; formation energies were 0.5 eV off for Schottky and Frenkel pairs, nearly all in halides, and a like calculation of neutral oxygen vacancies was 0.8 eV off."}, "notes": ["The remaining notes are on the crystal's structure and ground state.", "The gap in r²SCAN is typically 20 to 30% too narrow, by our tests."], "caution": "Some of these results are doubtful; see the notes after them.", "values": {"host_band_gap_eV": 6.66, "stable_charges": [0, -1], "further_charges_may_be_stable": true, "transition_levels": [{"charges": "0/-1", "above_valence_band_eV": 2.02, "below_conduction_band_eV": 4.64, "kind": "hole localised at the defect"}], "formation_energy_with_fermi_level_at_valence_band_top_eV": {"0": 1.7, "-1": 3.72}, "formation_energy_with_fermi_level_in_mid_gap_eV": 0.39, "growth_for_these_energies": {"favours_the_defect": "most", "chemical_potentials_from_elements_at_0_K_eV": {"Li": -3.11, "Ca": -6.19}, "in_equilibrium_with": ["O₂ gas at 1000 K and 1 bar", "solid Li₂Si₂O₅ from the Materials Project"]}, "unpaired_electrons": {"0": 1, "-1": 0}, "capture_of_a_carrier": {"charge_before": 0, "captures": "electron", "zero_phonon_line_eV": 4.64, "relaxation_energy_eV": 1.31, "mean_phonon_energy_meV": 69, "huang_rhys_factor": 18.9, "classical_barrier_to_nonradiative_capture_eV": 2.12, "emission_peak_if_radiative_eV": 3.33, "emission_width_at_300_K_eV": 0.76}}, "structure": {"cell": {"a": 7.075, "b": 7.32, "c": 7.925, "alpha": 103.42, "beta": 95.33, "gamma": 90.05}, "sites": [["Ca", "2i", 0.0289, 0.2509, 0.0054], ["Ca", "2i", 0.2602, 0.9235, 0.6996], ["Ca", "2i", 0.2633, 0.4293, 0.7039], ["Si", "2i", 0.2302, 0.5462, 0.3152], ["Si", "2i", 0.2308, 0.1119, 0.3149], ["Si", "2i", 0.4434, 0.7763, 0.103], ["O", "2i", 0.0346, 0.5634, 0.1983], ["O", "2i", 0.0357, 0.036, 0.1963], ["O", "2i", 0.2348, 0.1266, 0.5183], ["O", "2i", 0.2358, 0.6328, 0.5199], ["O", "2i", 0.2724, 0.3208, 0.2801], ["O", "2i", 0.2998, 0.731, 0.9288], ["O", "2i", 0.3298, 0.2267, 0.9021], ["O", "2i", 0.4063, 0.6293, 0.2296], ["O", "2i", 0.4075, 0.9877, 0.2273]], "relaxed_in": "r²SCAN", "starting_structure": "a measured one from the Crystallography Open Database"}, "ground_state": {"method": "r²SCAN", "program": "our DFT code", "energy_above_hull_meV_per_atom": 0, "magnetic_order": "none"}, "notes_on_the_results": {"notes": ["Charges from +1 to −1 were calculated, in a supercell of 60 atoms whose images lie 9.5 Å apart. There, at one mean-value k-point, away from Γ, VASP relaxed ten defect structures with PBEsol, and then, with r²SCAN, the best at each charge that the defect held. A relaxation stops, often at its first step in the second functional, once it is predicted to gain under 4 meV more in the first or 8 meV in the second, and that gain is counted. One that runs out of steps may have up to 50 meV left. The size correction (after Kumagai and Oba) uses a static permittivity of 6.8 to 7.3 by axis. Of three sites it is on the one that is lowest at a charge of −1, by 0.03 and 0.05 eV in PBEsol. Its other charges were started only there, and on another site its levels may differ.", "Aligned by the mean electrostatic potential, HSE06's valence-band top lies 0.80 eV below r²SCAN's, and its conduction-band bottom 0.30 eV above r²SCAN's, whose gap is 5.56 eV with the supercell's settings. Unless it is said below, a deep level stays put while those edges move, so its depth changes by that edge's shift.", "At the level (0/−1) the hole is localised on a single O (one with 2 Ca and 1 Si neighbours). Its energy is taken from the orbital that it empties, in the distorted cell with that orbital filled, since r²SCAN would spread it out, and moves with the valence-band top from r²SCAN to HSE06. It isn't known whether the defect can turn positive, since no starting structure put a second hole into the first one's distortion.", "At a charge of −1, it has 5 O at 2.06 to 2.58 Å, where Ca had 7 O at 2.34 to 2.60 Å (of which 2 O are now 2.74 to 3.09 Å away), and lies 0.3 Å off the site. At a charge of 0 the defect has the localised hole. 70% of its orbital is on one O, with 22% on another O nearby. The first O's bond to Si, of 1.60 Å, lengthens by 0.05 Å, and its 2 bonds to Ca, of 2.27 to 2.37 Å, lengthen by between 0.15 and 0.29 Å.", "At a charge of 0 the defect can capture an electron from the conduction-band bottom, which frees 4.64 eV. The atoms then move, by 2.2 amu^½ Å in mass-weighted distance, and give 1.31 eV to phonons, so the emission peaks at 3.33 eV. Of that relaxation, 0.40 eV is the correction for the cell's size, mostly for the ions' polarisation beyond it. The motion and its forces are only those within the cell. By the forces that set off that motion, the phonons' mean energy is 69 meV, and so the Huang–Rhys factor is 19. That makes the band 0.71 eV wide at half its height in the cold, and 0.76 eV at 300 K. The two states' parabolas cross 2.1 eV up, which is the classical barrier to capture without light. Any error in HSE06's gap passes into these energies. Stiff modes rule the phonons' mean energy, so the Huang–Rhys factor is a lower bound. In our tests in GaN, this method's emission peaks were 0.15 to 0.9 eV too low.", "By this method a hole also traps itself in the perfect crystal, by 1.13 eV, so no more than the rest of its depth binds it to the defect.", "O₂ is taken as no richer than at 1000 K and 1 bar, and all else is at 0 K. With the Fermi level less than 2.94 eV below the conduction-band bottom its energy is below zero, so it would form until it had pushed the Fermi level back.", "Only the nearest neighbours are listed, so longer bonds may be left out. HSE06 often makes so wide a gap too narrow, by a few tenths of an eV or, in the widest, by over 2 eV, so levels may lie further from one edge or both than is given, and one just inside the true gap may be missed. The edges' error also passes into the formation energies of charged states, and of those with a shallow or localised carrier."]}, "run_times": {"this_property": ["Our DFT code, r²SCAN single point (30 atoms, 24 k-points): 17 s on 4 vCPUs (AMD EPYC).", "Our DFT code, HSE06 single point with band energies (30 atoms, 18 k-points, bands at 1 k-point): 2.3 min on 16 vCPUs (AMD EPYC).", "Our DFT code, r²SCAN single point with band energies (30 atoms, 48 k-points, bands at 4 k-points): 10 s on 16 vCPUs (AMD EPYC).", "Our DFT code, r²SCAN DFPT Γ-point phonons, permittivity and Born charges with their ground state (30 atoms, 24 k-points, further k-points of its own for the field's response): 79 s on 16 vCPUs (Intel Xeon).", "pydefect, finite-size charge corrections, 16 runs: 2 to 5 s each on 4 vCPUs, summing to 35 s.", "Its runs, timed or not, include those on the perfect crystal, and any on an element, but not those behind its hull of competing phases."]}}